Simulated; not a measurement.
{"material": "amorphous Sc₀.₉Ca₀.₁O₁.₄₅ on GaN", "family": "amorphous insulators on GaN and silicon carbide", "design": {"channel": "GaN", "host": "Sc", "guest": "Ca", "share": 0.1, "nitrogen": 0}, "what": "one periodic stack of amorphous Sc₀.₉Ca₀.₁O₁.₄₅ and GaN(0001), with two interfaces", "formula": "Ca5Ga120Sc42H18N120O77", "method": "Quenched from the melt with the learned potential PET-MAD, and partly relaxed in r²SCAN with the channel's inner planes held. The barriers use this stack's line-up, HSE06 edges for the channel, and dielectric-dependent PBE0 edges for the vibrating glass. The channel is two mirrored halves, whose backs are capped with hydrogen and face each other across a gap.", "check_against_measurements": {"summary": "Barriers for holes were compared with 18 photoemission values from three groups, mostly of simple oxides on GaN. A change of insulator within one group's values was 0.63 eV off, against 1.03 eV for predicting no change, but among the metal oxides alone it was hardly better than predicting no change. Barriers for electrons failed the same check (1.6 eV off, no better than no change), and oxynitrides, the interface's own dipole and the other properties are unchecked.", "properties": {"barrier for holes": {"bar": "missed, with an error in a change of 0.63 eV, where 0.5 was allowed and predicting no change gives 1.03", "least_change_taken_as_resolved": "0.65 eV"}}, "failed": {"barrier for electrons": "an error in a change of 1.63 eV, against a bar of 0.50 and 1.60 for predicting no change"}}, "known_limit": "Against 12 measured cases on GaN and SiC, ten of this method's conduction edges were within about 0.8 eV, as often high as low. MgO's was about 3 eV too low, and that of an oxide of Al and Ti 1.5 eV too high. So a change in the barrier for electrons between insulators was no better than predicting none.", "caveats": ["By our own rule, a cell is partly crystallised if its cations' strongest Bragg peak is over half a perfect crystal's. Glassy ones have 0.15 to 0.4 of it, and some lie between.", "The hybrid's gaps of these glasses can miss those of real films by about 2 eV either way. Silica's is 9.9 eV against a measured 8.9 (Afanas'ev and Stesmans, 2000), and MgO's barriers on GaN are 2.3 eV for holes and 0.1 for electrons, against a measured 1.2 and 2.8 (Supardan and colleagues, 2019)."], "quench_ps": 13.8, "partly_crystallised": false, "strongest_bragg_peak_of_the_cations": 0.484, "barriers_ev": {"electrons": 2.466, "holes": 0.452}, "r2scan_gap_at_one_k_point_ev": 2.176, "largest_force_left_ev_angstrom": 0.128, "structure_from_learned_potential": {"lattice_angstrom": [[9.567, 5.524, 0.0], [-9.567, 5.524, 0.0], [0.0, 0.0, 47.323]], "sites_fractional": [["Ga", 0.0074, 0.5061, 0.5919], ["Ga", 0.1752, 0.839, 0.5914], ["Ga", 0.0048, 0.0009, 0.5931], ["Ga", 0.1709, 0.3355, 0.5854], ["Ga", 0.3412, 0.6732, 0.5936], ["Ga", 0.3419, 0.1743, 0.594], ["Ga", 0.5086, 0.5021, 0.5951], ["Ga", 0.6724, 0.838, 0.5948], ["Ga", 0.5102, 0.0061, 0.5942], ["Ga", 0.6769, 0.3388, 0.5942], ["Ga", 0.8407, 0.67, 0.5934], ["Ga", 0.8362, 0.1666, 0.5937], ["N", 0.1752, 0.6712, 0.5789], ["N", 0.3423, 0.0078, 0.58], ["N", 0.1713, 0.1683, 0.5791], ["N", 0.3406, 0.5033, 0.5805], ["N", 0.5078, 0.8381, 0.5794], ["N", 0.5084, 0.338, 0.5803], ["N", 0.6718, 0.67, 0.5807], ["N", 0.8389, 0.0023, 0.5799], ["N", 0.6733, 0.1718, 0.5795], ["N", 0.8402, 0.5049, 0.5788], ["N", 0.006, 0.8356, 0.5789], ["N", 0.0031, 0.3351, 0.5793], ["Ga", 0.168, 0.6674, 0.5379], ["Ga", 0.3354, 0.0013, 0.5384], ["Ga", 0.1671, 0.1646, 0.5373], ["Ga", 0.3367, 0.5028, 0.5377], ["Ga", 0.5017, 0.8348, 0.5385], ["Ga", 0.5016, 0.3341, 0.5387], ["Ga", 0.6676, 0.6676, 0.5389], ["Ga", 0.8334, 0.9999, 0.5385], ["Ga", 0.6669, 0.1673, 0.5384], ["Ga", 0.8334, 0.5005, 0.538], ["Ga", 0.0002, 0.8329, 0.5379], ["Ga", 0.998, 0.3331, 0.5373], ["N", 0.0, 0.5, 0.5245], ["N", 0.1667, 0.8333, 0.5245], ["N", 0.0, 0.0, 0.5245], ["N", 0.1667, 0.3333, 0.5245], ["N", 0.3333, 0.6667, 0.5245], ["N", 0.3333, 0.1667, 0.5245], ["N", 0.5, 0.5, 0.5245], ["N", 0.6667, 0.8333, 0.5245], ["N", 0.5, 0.0, 0.5245], ["N", 0.6667, 0.3333, 0.5245], ["N", 0.8333, 0.6667, 0.5245], ["N", 0.8333, 0.1667, 0.5245], ["Ga", 0.0, 0.5, 0.4831], ["Ga", 0.1667, 0.8333, 0.4831], ["Ga", 0.0, 0.0, 0.4831], ["Ga", 0.1667, 0.3333, 0.4831], ["Ga", 0.3333, 0.6667, 0.4831], ["Ga", 0.3333, 0.1667, 0.4831], ["Ga", 0.5, 0.5, 0.4831], ["Ga", 0.6667, 0.8333, 0.4831], ["Ga", 0.5, 0.0, 0.4831], ["Ga", 0.6667, 0.3333, 0.4831], ["Ga", 0.8333, 0.6667, 0.4831], ["Ga", 0.8333, 0.1667, 0.4831], ["N", 0.1667, 0.6667, 0.4696], ["N", 0.3333, 1.0, 0.4696], ["N", 0.1667, 0.1667, 0.4696], ["N", 0.3333, 0.5, 0.4696], ["N", 0.5, 0.8333, 0.4696], ["N", 0.5, 0.3333, 0.4696], ["N", 0.6667, 0.6667, 0.4696], ["N", 0.8333, 1.0, 0.4696], ["N", 0.6667, 0.1667, 0.4696], ["N", 0.8333, 0.5, 0.4696], ["N", 0.0, 0.8333, 0.4696], ["N", 1.0, 0.3333, 0.4696], ["Ga", 0.1667, 0.6667, 0.4283], ["Ga", 0.3333, 1.0, 0.4283], ["Ga", 0.1667, 0.1667, 0.4283], ["Ga", 0.3333, 0.5, 0.4283], ["Ga", 0.5, 0.8333, 0.4283], ["Ga", 0.5, 0.3333, 0.4283], ["Ga", 0.6667, 0.6667, 0.4283], ["Ga", 0.8333, 1.0, 0.4283], ["Ga", 0.6667, 0.1667, 0.4283], ["Ga", 0.8333, 0.5, 0.4283], ["Ga", 0.0, 0.8333, 0.4283], ["Ga", 1.0, 0.3333, 0.4283], ["N", 0.0, 0.5, 0.4147], ["N", 0.1667, 0.8333, 0.4147], ["N", 0.0, 0.0, 0.4147], ["N", 0.1667, 0.3333, 0.4147], ["N", 0.3333, 0.6667, 0.4147], ["N", 0.3333, 0.1667, 0.4147], ["N", 0.5, 0.5, 0.4147], ["N", 0.6667, 0.8333, 0.4147], ["N", 0.5, 0.0, 0.4147], ["N", 0.6667, 0.3333, 0.4147], ["N", 0.8333, 0.6667, 0.4147], ["N", 0.8333, 0.1667, 0.4147], ["Ga", 0.0, 0.5, 0.3734], ["Ga", 0.1667, 0.8333, 0.3734], ["Ga", 0.0, 0.0, 0.3734], ["Ga", 0.1667, 0.3333, 0.3734], ["Ga", 0.3333, 0.6667, 0.3734], ["Ga", 0.3333, 0.1667, 0.3734], ["Ga", 0.5, 0.5, 0.3734], ["Ga", 0.6667, 0.8333, 0.3734], ["Ga", 0.5, 0.0, 0.3734], ["Ga", 0.6667, 0.3333, 0.3734], ["Ga", 0.8333, 0.6667, 0.3734], ["Ga", 0.8333, 0.1667, 0.3734], ["N", 0.1667, 0.6667, 0.3598], ["N", 0.3333, 1.0, 0.3598], ["N", 0.1667, 0.1667, 0.3598], ["N", 0.3333, 0.5, 0.3598], ["N", 0.5, 0.8333, 0.3598], ["N", 0.5, 0.3333, 0.3598], ["N", 0.6667, 0.6667, 0.3598], ["N", 0.8333, 1.0, 0.3598], ["N", 0.6667, 0.1667, 0.3598], ["N", 0.8333, 0.5, 0.3598], ["N", 0.0, 0.8333, 0.3598], ["N", 1.0, 0.3333, 0.3598], ["H", 0.3333, 1.0, 0.3383], ["H", 0.1667, 0.1667, 0.3383], ["H", 0.3333, 0.5, 0.3383], ["H", 0.5, 0.8333, 0.3383], ["H", 0.6667, 0.6667, 0.3383], ["H", 0.6667, 0.1667, 0.3383], ["H", 0.8333, 0.5, 0.3383], ["H", 0.0, 0.8333, 0.3383], ["H", 1.0, 0.3333, 0.3383], ["Ga", 0.0002, 0.4992, 0.0007], ["Ga", 0.1656, 0.8321, 0.9994], ["Ga", 0.9986, 0.9984, 0.0005], ["Ga", 0.1653, 0.3316, 0.0007], ["Ga", 0.331, 0.6648, 0.0004], ["Ga", 0.332, 0.1645, 0.9995], ["Ga", 0.4987, 0.4977, 0.0003], ["Ga", 0.6663, 0.8322, 0.0008], ["Ga", 0.4985, 0.9994, 0.9999], ["Ga", 0.6636, 0.3302, 0.0002], ["Ga", 0.8322, 0.6659, 0.0012], ["Ga", 0.8316, 0.1647, 0.0003], ["N", 0.1656, 0.6666, 0.0137], ["N", 0.3316, 0.9984, 0.0132], ["N", 0.166, 0.1649, 0.0135], ["N", 0.3324, 0.4987, 0.0136], ["N", 0.4986, 0.8323, 0.0134], ["N", 0.4975, 0.3309, 0.0135], ["N", 0.6646, 0.6646, 0.0139], ["N", 0.8327, 0.9991, 0.0139], ["N", 0.6653, 0.1648, 0.0136], ["N", 0.8316, 0.4977, 0.0135], ["N", 0.9998, 0.8324, 0.0137], ["N", 0.9983, 0.3315, 0.0137], ["Ga", 0.1667, 0.667, 0.0549], ["Ga", 0.3331, 0.9998, 0.0546], ["Ga", 0.1669, 0.1664, 0.0548], ["Ga", 0.3334, 0.5, 0.0549], ["Ga", 0.4999, 0.8335, 0.0548], ["Ga", 0.4996, 0.3329, 0.0548], ["Ga", 0.6663, 0.6664, 0.0551], ["Ga", 0.8335, 0.0001, 0.055], ["Ga", 0.6665, 0.1663, 0.0549], ["Ga", 0.8331, 0.4995, 0.0549], ["Ga", 0.0004, 0.8334, 0.0549], ["Ga", 0.9998, 0.333, 0.055], ["N", 0.0, 0.5, 0.0684], ["N", 0.1667, 0.8333, 0.0684], ["N", 0.0, 0.0, 0.0684], ["N", 0.1667, 0.3333, 0.0684], ["N", 0.3333, 0.6667, 0.0684], ["N", 0.3333, 0.1667, 0.0684], ["N", 0.5, 0.5, 0.0684], ["N", 0.6667, 0.8333, 0.0684], ["N", 0.5, 0.0, 0.0684], ["N", 0.6667, 0.3333, 0.0684], ["N", 0.8333, 0.6667, 0.0684], ["N", 0.8333, 0.1667, 0.0684], ["Ga", 0.0, 0.5, 0.1098], ["Ga", 0.1667, 0.8333, 0.1098], ["Ga", 0.0, 0.0, 0.1098], ["Ga", 0.1667, 0.3333, 0.1098], ["Ga", 0.3333, 0.6667, 0.1098], ["Ga", 0.3333, 0.1667, 0.1098], ["Ga", 0.5, 0.5, 0.1098], ["Ga", 0.6667, 0.8333, 0.1098], ["Ga", 0.5, 0.0, 0.1098], ["Ga", 0.6667, 0.3333, 0.1098], ["Ga", 0.8333, 0.6667, 0.1098], ["Ga", 0.8333, 0.1667, 0.1098], ["N", 0.1667, 0.6667, 0.1233], ["N", 0.3333, 1.0, 0.1233], ["N", 0.1667, 0.1667, 0.1233], ["N", 0.3333, 0.5, 0.1233], ["N", 0.5, 0.8333, 0.1233], ["N", 0.5, 0.3333, 0.1233], ["N", 0.6667, 0.6667, 0.1233], ["N", 0.8333, 1.0, 0.1233], ["N", 0.6667, 0.1667, 0.1233], ["N", 0.8333, 0.5, 0.1233], ["N", 0.0, 0.8333, 0.1233], ["N", 1.0, 0.3333, 0.1233], ["Ga", 0.1667, 0.6667, 0.1646], ["Ga", 0.3333, 1.0, 0.1646], ["Ga", 0.1667, 0.1667, 0.1646], ["Ga", 0.3333, 0.5, 0.1646], ["Ga", 0.5, 0.8333, 0.1646], ["Ga", 0.5, 0.3333, 0.1646], ["Ga", 0.6667, 0.6667, 0.1646], ["Ga", 0.8333, 1.0, 0.1646], ["Ga", 0.6667, 0.1667, 0.1646], ["Ga", 0.8333, 0.5, 0.1646], ["Ga", 0.0, 0.8333, 0.1646], ["Ga", 1.0, 0.3333, 0.1646], ["N", 0.0, 0.5, 0.1782], ["N", 0.1667, 0.8333, 0.1782], ["N", 0.0, 0.0, 0.1782], ["N", 0.1667, 0.3333, 0.1782], ["N", 0.3333, 0.6667, 0.1782], ["N", 0.3333, 0.1667, 0.1782], ["N", 0.5, 0.5, 0.1782], ["N", 0.6667, 0.8333, 0.1782], ["N", 0.5, 0.0, 0.1782], ["N", 0.6667, 0.3333, 0.1782], ["N", 0.8333, 0.6667, 0.1782], ["N", 0.8333, 0.1667, 0.1782], ["Ga", 0.0, 0.5, 0.2195], ["Ga", 0.1667, 0.8333, 0.2195], ["Ga", 0.0, 0.0, 0.2195], ["Ga", 0.1667, 0.3333, 0.2195], ["Ga", 0.3333, 0.6667, 0.2195], ["Ga", 0.3333, 0.1667, 0.2195], ["Ga", 0.5, 0.5, 0.2195], ["Ga", 0.6667, 0.8333, 0.2195], ["Ga", 0.5, 0.0, 0.2195], ["Ga", 0.6667, 0.3333, 0.2195], ["Ga", 0.8333, 0.6667, 0.2195], ["Ga", 0.8333, 0.1667, 0.2195], ["N", 0.1667, 0.6667, 0.2331], ["N", 0.3333, 1.0, 0.2331], ["N", 0.1667, 0.1667, 0.2331], ["N", 0.3333, 0.5, 0.2331], ["N", 0.5, 0.8333, 0.2331], ["N", 0.5, 0.3333, 0.2331], ["N", 0.6667, 0.6667, 0.2331], ["N", 0.8333, 1.0, 0.2331], ["N", 0.6667, 0.1667, 0.2331], ["N", 0.8333, 0.5, 0.2331], ["N", 0.0, 0.8333, 0.2331], ["N", 1.0, 0.3333, 0.2331], ["H", 0.3333, 1.0, 0.2546], ["H", 0.1667, 0.1667, 0.2546], ["H", 0.3333, 0.5, 0.2546], ["H", 0.5, 0.8333, 0.2546], ["H", 0.6667, 0.6667, 0.2546], ["H", 0.6667, 0.1667, 0.2546], ["H", 0.8333, 0.5, 0.2546], ["H", 0.0, 0.8333, 0.2546], ["H", 1.0, 0.3333, 0.2546], ["Sc", 0.0292, 0.6721, 0.6527], ["Sc", 0.0336, 0.7, 0.7129], ["O", 0.3739, 0.6308, 0.7954], ["O", 0.9865, 0.6573, 0.9163], ["Ca", 0.6391, 0.816, 0.8796], ["Sc", 0.9418, 0.3931, 0.8129], ["O", 0.3227, 0.3315, 0.916], ["O", 0.6692, 0.832, 0.9616], ["O", 0.6847, 0.8448, 0.6343], ["O", 0.515, 0.5023, 0.6347], ["Sc", 0.1622, 0.6613, 0.933], ["O", 0.9705, 0.798, 0.8507], ["O", 0.8311, 0.6667, 0.9619], ["O", 0.1922, 0.8569, 0.7323], ["O", 0.8793, 0.5217, 0.6806], ["Sc", 0.1782, 0.5964, 0.7706], ["Sc", 0.6878, 0.0235, 0.6608], ["O", 0.9734, 0.5519, 0.7849], ["O", 0.164, 0.3295, 0.9615], ["Sc", 0.8586, 0.8528, 0.6569], ["O", 0.6317, 0.6563, 0.7997], ["O", 0.2034, 0.3583, 0.728], ["O", 0.833, 0.1712, 0.6325], ["O", 0.1901, 0.1586, 0.6826], ["Sc", 0.995, 0.3301, 0.9369], ["Sc", 0.5053, 0.6725, 0.657], ["O", 0.849, 0.0032, 0.6807], ["Sc", 0.3704, 0.8551, 0.7161], ["Sc", 0.0314, 0.7051, 0.8151], ["Sc", 0.0127, 0.1653, 0.6993], ["Sc", 0.8808, 0.3555, 0.7156], ["O", 0.6736, 0.501, 0.9168], ["O", 0.3585, 0.507, 0.6796], ["Sc", 0.4938, 0.8309, 0.9381], ["O", 0.0007, 0.269, 0.8374], ["Ca", 0.1578, 0.3293, 0.8779], ["O", 0.5215, 0.029, 0.7301], ["Sc", 0.6979, 0.694, 0.7189], ["O", 0.8275, 0.9452, 0.8498], ["O", 0.9085, 0.2047, 0.734], ["O", 0.6629, 0.9874, 0.9162], ["O", 0.3647, 0.6914, 0.632], ["O", 0.8323, 0.3338, 0.9183], ["Sc", 0.1646, 0.1635, 0.9369], ["Sc", 0.5584, 0.2059, 0.7093], ["O", 0.499, 0.4961, 0.9608], ["O", 0.5534, 0.5515, 0.7445], ["O", 0.3135, 0.4163, 0.8425], ["O", 0.3889, 0.2035, 0.7306], ["Ca", 0.8296, 0.586, 0.8747], ["O", 0.4968, 0.1643, 0.9161], ["O", 0.6635, 0.6421, 0.8554], ["O", 0.0256, 0.8358, 0.679], ["O", 0.6585, 0.326, 0.961], ["O", 0.8307, 0.1611, 0.9608], ["Sc", 0.8295, 0.4923, 0.9394], ["Sc", 0.1879, 0.0138, 0.6538], ["O", 0.7261, 0.2065, 0.6842], ["Sc", 0.5444, 0.7175, 0.7696], ["O", 0.2608, 0.2768, 0.7797], ["O", 0.1473, 0.9925, 0.9135], ["O", 0.3252, 0.1893, 0.6323], ["Sc", 0.8685, 0.3436, 0.6534], ["Sc", 0.4968, 0.3299, 0.9332], ["Sc", 0.4162, 0.8108, 0.8135], ["O", 0.7137, 0.3335, 0.7366], ["O", 0.2225, 0.7599, 0.8019], ["Sc", 0.3725, 0.3615, 0.7449], ["O", 0.3401, 0.6811, 0.7379], ["Sc", 0.2201, 0.0396, 0.7159], ["O", 0.8716, 0.7079, 0.7342], ["Sc", 0.208, 0.5199, 0.7029], ["Sc", 0.8455, 0.0928, 0.8205], ["O", 0.6873, 0.6784, 0.6773], ["Sc", 0.1783, 0.2712, 0.8184], ["Sc", 0.7965, 0.7737, 0.8264], ["O", 0.5029, 0.8421, 0.6802], ["O", 0.8311, 0.833, 0.9141], ["Sc", 0.3596, 0.8526, 0.654], ["O", 0.7116, 0.3655, 0.6324], ["O", 0.0031, 0.1661, 0.915], ["O", 0.9964, 0.9961, 0.961], ["O", 0.4966, 0.9994, 0.9605], ["O", 0.5903, 0.9025, 0.791], ["O", 0.098, 0.3963, 0.7869], ["O", 0.3354, 0.9985, 0.6831], ["Sc", 0.3333, 0.4995, 0.9366], ["O", 0.0528, 0.5355, 0.7303], ["O", 0.4738, 0.752, 0.8475], ["Sc", 0.0139, 0.9711, 0.8715], ["O", 0.1618, 0.8304, 0.9598], ["O", 0.9188, 0.7763, 0.793], ["O", 0.1385, 0.1326, 0.8517], ["O", 0.1917, 0.6964, 0.6834], ["O", 0.0169, 0.5109, 0.6305], ["O", 0.5042, 0.6697, 0.9177], ["Sc", 0.9957, 0.8273, 0.9363], ["Sc", 0.07, 0.2383, 0.7602], ["O", 0.3269, 0.661, 0.9611], ["O", 0.0028, 0.499, 0.9614], ["Sc", 0.6622, 0.1623, 0.9336], ["O", 0.5245, 0.0027, 0.6329], ["O", 0.7278, 0.8472, 0.7457], ["O", 0.0232, 0.3512, 0.6846], ["O", 0.1896, 0.8447, 0.6311], ["O", 0.8552, 0.6753, 0.633], ["O", 0.7772, 0.2108, 0.8031], ["Sc", 0.3285, 0.9961, 0.9327], ["Ca", 0.6985, 0.0851, 0.7596], ["O", 0.3288, 0.1613, 0.9599], ["Sc", 0.6649, 0.6618, 0.937], ["Sc", 0.6947, 0.5019, 0.6582], ["Sc", 0.4803, 0.5879, 0.831], ["O", 0.3312, 0.8286, 0.9174], ["O", 0.933, 0.5314, 0.8399], ["Sc", 0.8319, 0.999, 0.9363], ["Sc", 0.9198, 0.9008, 0.7608], ["Ca", 0.774, 0.5315, 0.7664], ["O", 0.5392, 0.3581, 0.6828], ["Sc", 0.3718, 0.3382, 0.6644], ["O", 0.0169, 0.9881, 0.6314], ["O", 0.1638, 0.4877, 0.9156], ["O", 0.9474, 0.0667, 0.7884], ["O", 0.0569, 0.0557, 0.7348]]}, "structure_after_r2scan": {"lattice_angstrom": [[9.567, 5.524, 0.0], [-9.567, 5.524, 0.0], [0.0, 0.0, 47.323]], "sites_fractional": [["Ga", 0.0036, 0.5047, 0.592], ["Ga", 0.1709, 0.8369, 0.5915], ["Ga", 0.0005, 0.9988, 0.5931], ["Ga", 0.1678, 0.3341, 0.5858], ["Ga", 0.3377, 0.6722, 0.5935], ["Ga", 0.3377, 0.1726, 0.5941], ["Ga", 0.5044, 0.5003, 0.5951], ["Ga", 0.6682, 0.8361, 0.5948], ["Ga", 0.506, 0.0042, 0.5942], ["Ga", 0.6731, 0.3372, 0.5939], ["Ga", 0.8369, 0.6683, 0.5935], ["Ga", 0.8319, 0.1648, 0.5938], ["N", 0.1717, 0.6698, 0.5789], ["N", 0.3385, 0.0061, 0.58], ["N", 0.1677, 0.1667, 0.5789], ["N", 0.3373, 0.5022, 0.5802], ["N", 0.5045, 0.8369, 0.5793], ["N", 0.5044, 0.3363, 0.5802], ["N", 0.6683, 0.6684, 0.5806], ["N", 0.8351, 0.0009, 0.5798], ["N", 0.6695, 0.1701, 0.5794], ["N", 0.8371, 0.5037, 0.5787], ["N", 0.0026, 0.834, 0.5788], ["N", 0.9999, 0.3337, 0.5794], ["Ga", 0.1675, 0.6673, 0.538], ["Ga", 0.3349, 0.0012, 0.5386], ["Ga", 0.1667, 0.1645, 0.5375], ["Ga", 0.3363, 0.5026, 0.5379], ["Ga", 0.5015, 0.8347, 0.5386], ["Ga", 0.5011, 0.3339, 0.5389], ["Ga", 0.6672, 0.6674, 0.5391], ["Ga", 0.8329, 0.9996, 0.5387], ["Ga", 0.6664, 0.1671, 0.5386], ["Ga", 0.8331, 0.5006, 0.5381], ["Ga", 0.9998, 0.8326, 0.5381], ["Ga", 0.9977, 0.333, 0.5375], ["N", 0.0, 0.5, 0.5245], ["N", 0.1667, 0.8333, 0.5245], ["N", 0.0, 0.0, 0.5245], ["N", 0.1667, 0.3333, 0.5245], ["N", 0.3333, 0.6667, 0.5245], ["N", 0.3333, 0.1667, 0.5245], ["N", 0.5, 0.5, 0.5245], ["N", 0.6667, 0.8333, 0.5245], ["N", 0.5, 0.0, 0.5245], ["N", 0.6667, 0.3333, 0.5245], ["N", 0.8333, 0.6667, 0.5245], ["N", 0.8333, 0.1667, 0.5245], ["Ga", 0.0, 0.5, 0.4831], ["Ga", 0.1667, 0.8333, 0.4831], ["Ga", 0.0, 0.0, 0.4831], ["Ga", 0.1667, 0.3333, 0.4831], ["Ga", 0.3333, 0.6667, 0.4831], ["Ga", 0.3333, 0.1667, 0.4831], ["Ga", 0.5, 0.5, 0.4831], ["Ga", 0.6667, 0.8333, 0.4831], ["Ga", 0.5, 0.0, 0.4831], ["Ga", 0.6667, 0.3333, 0.4831], ["Ga", 0.8333, 0.6667, 0.4831], ["Ga", 0.8333, 0.1667, 0.4831], ["N", 0.1667, 0.6667, 0.4696], ["N", 0.3333, 1.0, 0.4696], ["N", 0.1667, 0.1667, 0.4696], ["N", 0.3333, 0.5, 0.4696], ["N", 0.5, 0.8333, 0.4696], ["N", 0.5, 0.3333, 0.4696], ["N", 0.6667, 0.6667, 0.4696], ["N", 0.8333, 1.0, 0.4696], ["N", 0.6667, 0.1667, 0.4696], ["N", 0.8333, 0.5, 0.4696], ["N", 0.0, 0.8333, 0.4696], ["N", 1.0, 0.3333, 0.4696], ["Ga", 0.1667, 0.6667, 0.4283], ["Ga", 0.3333, 1.0, 0.4283], ["Ga", 0.1667, 0.1667, 0.4283], ["Ga", 0.3333, 0.5, 0.4283], ["Ga", 0.5, 0.8333, 0.4283], ["Ga", 0.5, 0.3333, 0.4283], ["Ga", 0.6667, 0.6667, 0.4283], ["Ga", 0.8333, 1.0, 0.4283], ["Ga", 0.6667, 0.1667, 0.4283], ["Ga", 0.8333, 0.5, 0.4283], ["Ga", 0.0, 0.8333, 0.4283], ["Ga", 1.0, 0.3333, 0.4283], ["N", 0.0, 0.5, 0.4147], ["N", 0.1667, 0.8333, 0.4147], ["N", 0.0, 0.0, 0.4147], ["N", 0.1667, 0.3333, 0.4147], ["N", 0.3333, 0.6667, 0.4147], ["N", 0.3333, 0.1667, 0.4147], ["N", 0.5, 0.5, 0.4147], ["N", 0.6667, 0.8333, 0.4147], ["N", 0.5, 0.0, 0.4147], ["N", 0.6667, 0.3333, 0.4147], ["N", 0.8333, 0.6667, 0.4147], ["N", 0.8333, 0.1667, 0.4147], ["Ga", 0.0, 0.5, 0.3734], ["Ga", 0.1667, 0.8333, 0.3734], ["Ga", 0.0, 0.0, 0.3734], ["Ga", 0.1667, 0.3333, 0.3734], ["Ga", 0.3333, 0.6667, 0.3734], ["Ga", 0.3333, 0.1667, 0.3734], ["Ga", 0.5, 0.5, 0.3734], ["Ga", 0.6667, 0.8333, 0.3734], ["Ga", 0.5, 0.0, 0.3734], ["Ga", 0.6667, 0.3333, 0.3734], ["Ga", 0.8333, 0.6667, 0.3734], ["Ga", 0.8333, 0.1667, 0.3734], ["N", 0.1667, 0.6667, 0.3598], ["N", 0.3333, 1.0, 0.3598], ["N", 0.1667, 0.1667, 0.3598], ["N", 0.3333, 0.5, 0.3598], ["N", 0.5, 0.8333, 0.3598], ["N", 0.5, 0.3333, 0.3598], ["N", 0.6667, 0.6667, 0.3598], ["N", 0.8333, 1.0, 0.3598], ["N", 0.6667, 0.1667, 0.3598], ["N", 0.8333, 0.5, 0.3598], ["N", 0.0, 0.8333, 0.3598], ["N", 1.0, 0.3333, 0.3598], ["H", 0.3333, 1.0, 0.3383], ["H", 0.1667, 0.1667, 0.3383], ["H", 0.3333, 0.5, 0.3383], ["H", 0.5, 0.8333, 0.3383], ["H", 0.6667, 0.6667, 0.3383], ["H", 0.6667, 0.1667, 0.3383], ["H", 0.8333, 0.5, 0.3383], ["H", 0.0, 0.8333, 0.3383], ["H", 1.0, 0.3333, 0.3383], ["Ga", 0.9979, 0.4982, 0.0004], ["Ga", 0.1634, 0.8309, 0.9992], ["Ga", 0.9962, 0.9971, 0.0002], ["Ga", 0.1631, 0.3304, 0.0004], ["Ga", 0.3286, 0.6634, 0.0002], ["Ga", 0.3298, 0.1635, 0.9992], ["Ga", 0.4965, 0.4967, 0.0], ["Ga", 0.6641, 0.831, 0.0006], ["Ga", 0.4963, 0.9984, 0.9997], ["Ga", 0.6615, 0.3292, 1.0], ["Ga", 0.83, 0.6648, 0.0008], ["Ga", 0.8294, 0.1636, 0.0001], ["N", 0.1636, 0.6655, 0.0135], ["N", 0.3296, 0.9975, 0.0131], ["N", 0.1639, 0.1638, 0.0133], ["N", 0.3304, 0.4976, 0.0135], ["N", 0.4965, 0.8312, 0.0132], ["N", 0.4957, 0.33, 0.0134], ["N", 0.6628, 0.6636, 0.0137], ["N", 0.8306, 0.998, 0.0137], ["N", 0.6634, 0.164, 0.0135], ["N", 0.8297, 0.4969, 0.0133], ["N", 0.9978, 0.8314, 0.0135], ["N", 0.9965, 0.3307, 0.0135], ["Ga", 0.1664, 0.6669, 0.0547], ["Ga", 0.3328, 0.9997, 0.0545], ["Ga", 0.1666, 0.1663, 0.0546], ["Ga", 0.3331, 0.4998, 0.0547], ["Ga", 0.4996, 0.8333, 0.0546], ["Ga", 0.4993, 0.3328, 0.0546], ["Ga", 0.6661, 0.6662, 0.0549], ["Ga", 0.8332, 0.9999, 0.0549], ["Ga", 0.6662, 0.1663, 0.0547], ["Ga", 0.8328, 0.4995, 0.0547], ["Ga", 0.0001, 0.8333, 0.0547], ["Ga", 0.9996, 0.333, 0.0548], ["N", 0.0, 0.5, 0.0684], ["N", 0.1667, 0.8333, 0.0684], ["N", 0.0, 0.0, 0.0684], ["N", 0.1667, 0.3333, 0.0684], ["N", 0.3333, 0.6667, 0.0684], ["N", 0.3333, 0.1667, 0.0684], ["N", 0.5, 0.5, 0.0684], ["N", 0.6667, 0.8333, 0.0684], ["N", 0.5, 0.0, 0.0684], ["N", 0.6667, 0.3333, 0.0684], ["N", 0.8333, 0.6667, 0.0684], ["N", 0.8333, 0.1667, 0.0684], ["Ga", 0.0, 0.5, 0.1098], ["Ga", 0.1667, 0.8333, 0.1098], ["Ga", 0.0, 0.0, 0.1098], ["Ga", 0.1667, 0.3333, 0.1098], ["Ga", 0.3333, 0.6667, 0.1098], ["Ga", 0.3333, 0.1667, 0.1098], ["Ga", 0.5, 0.5, 0.1098], ["Ga", 0.6667, 0.8333, 0.1098], ["Ga", 0.5, 0.0, 0.1098], ["Ga", 0.6667, 0.3333, 0.1098], ["Ga", 0.8333, 0.6667, 0.1098], ["Ga", 0.8333, 0.1667, 0.1098], ["N", 0.1667, 0.6667, 0.1233], ["N", 0.3333, 1.0, 0.1233], ["N", 0.1667, 0.1667, 0.1233], ["N", 0.3333, 0.5, 0.1233], ["N", 0.5, 0.8333, 0.1233], ["N", 0.5, 0.3333, 0.1233], ["N", 0.6667, 0.6667, 0.1233], ["N", 0.8333, 1.0, 0.1233], ["N", 0.6667, 0.1667, 0.1233], ["N", 0.8333, 0.5, 0.1233], ["N", 0.0, 0.8333, 0.1233], ["N", 1.0, 0.3333, 0.1233], ["Ga", 0.1667, 0.6667, 0.1646], ["Ga", 0.3333, 1.0, 0.1646], ["Ga", 0.1667, 0.1667, 0.1646], ["Ga", 0.3333, 0.5, 0.1646], ["Ga", 0.5, 0.8333, 0.1646], ["Ga", 0.5, 0.3333, 0.1646], ["Ga", 0.6667, 0.6667, 0.1646], ["Ga", 0.8333, 1.0, 0.1646], ["Ga", 0.6667, 0.1667, 0.1646], ["Ga", 0.8333, 0.5, 0.1646], ["Ga", 0.0, 0.8333, 0.1646], ["Ga", 1.0, 0.3333, 0.1646], ["N", 0.0, 0.5, 0.1782], ["N", 0.1667, 0.8333, 0.1782], ["N", 0.0, 0.0, 0.1782], ["N", 0.1667, 0.3333, 0.1782], ["N", 0.3333, 0.6667, 0.1782], ["N", 0.3333, 0.1667, 0.1782], ["N", 0.5, 0.5, 0.1782], ["N", 0.6667, 0.8333, 0.1782], ["N", 0.5, 0.0, 0.1782], ["N", 0.6667, 0.3333, 0.1782], ["N", 0.8333, 0.6667, 0.1782], ["N", 0.8333, 0.1667, 0.1782], ["Ga", 0.0, 0.5, 0.2195], ["Ga", 0.1667, 0.8333, 0.2195], ["Ga", 0.0, 0.0, 0.2195], ["Ga", 0.1667, 0.3333, 0.2195], ["Ga", 0.3333, 0.6667, 0.2195], ["Ga", 0.3333, 0.1667, 0.2195], ["Ga", 0.5, 0.5, 0.2195], ["Ga", 0.6667, 0.8333, 0.2195], ["Ga", 0.5, 0.0, 0.2195], ["Ga", 0.6667, 0.3333, 0.2195], ["Ga", 0.8333, 0.6667, 0.2195], ["Ga", 0.8333, 0.1667, 0.2195], ["N", 0.1667, 0.6667, 0.2331], ["N", 0.3333, 1.0, 0.2331], ["N", 0.1667, 0.1667, 0.2331], ["N", 0.3333, 0.5, 0.2331], ["N", 0.5, 0.8333, 0.2331], ["N", 0.5, 0.3333, 0.2331], ["N", 0.6667, 0.6667, 0.2331], ["N", 0.8333, 1.0, 0.2331], ["N", 0.6667, 0.1667, 0.2331], ["N", 0.8333, 0.5, 0.2331], ["N", 0.0, 0.8333, 0.2331], ["N", 1.0, 0.3333, 0.2331], ["H", 0.3333, 1.0, 0.2546], ["H", 0.1667, 0.1667, 0.2546], ["H", 0.3333, 0.5, 0.2546], ["H", 0.5, 0.8333, 0.2546], ["H", 0.6667, 0.6667, 0.2546], ["H", 0.6667, 0.1667, 0.2546], ["H", 0.8333, 0.5, 0.2546], ["H", 0.0, 0.8333, 0.2546], ["H", 1.0, 0.3333, 0.2546], ["Sc", 0.02, 0.6686, 0.6531], ["Sc", 0.0151, 0.69, 0.713], ["O", 0.3477, 0.619, 0.7953], ["O", 0.9806, 0.6546, 0.916], ["Ca", 0.6239, 0.8116, 0.879], ["Sc", 0.9187, 0.3834, 0.8135], ["O", 0.3166, 0.3274, 0.916], ["O", 0.6639, 0.8289, 0.9614], ["O", 0.6753, 0.84, 0.6341], ["O", 0.5045, 0.4982, 0.6345], ["Sc", 0.1557, 0.6576, 0.9327], ["O", 0.9553, 0.7941, 0.8494], ["O", 0.8256, 0.6635, 0.9616], ["O", 0.1761, 0.8479, 0.7318], ["O", 0.8683, 0.5178, 0.6801], ["Sc", 0.1555, 0.5826, 0.7707], ["Sc", 0.6772, 0.0195, 0.6611], ["O", 0.9514, 0.5377, 0.7845], ["O", 0.1586, 0.3264, 0.9613], ["Sc", 0.8483, 0.8487, 0.6575], ["O", 0.6116, 0.6625, 0.7995], ["O", 0.1813, 0.3449, 0.728], ["O", 0.8232, 0.1684, 0.6323], ["O", 0.1768, 0.153, 0.6822], ["Sc", 0.9889, 0.3261, 0.9368], ["Sc", 0.4947, 0.6685, 0.6573], ["O", 0.8392, 0.0017, 0.6798], ["Sc", 0.3528, 0.8463, 0.7161], ["Sc", 0.0077, 0.6946, 0.8143], ["Sc", 0.0011, 0.1609, 0.6994], ["Sc", 0.8649, 0.3463, 0.7157], ["O", 0.6666, 0.4977, 0.9166], ["O", 0.3459, 0.5018, 0.6796], ["Sc", 0.4874, 0.8276, 0.9383], ["O", 0.9844, 0.268, 0.8379], ["Ca", 0.1451, 0.323, 0.8775], ["O", 0.5052, 0.0232, 0.7286], ["Sc", 0.6727, 0.6726, 0.719], ["O", 0.8127, 0.9402, 0.8501], ["O", 0.889, 0.1946, 0.7337], ["O", 0.656, 0.9837, 0.9162], ["O", 0.3561, 0.6878, 0.6317], ["O", 0.826, 0.3288, 0.9182], ["Sc", 0.1587, 0.1597, 0.9366], ["Sc", 0.5415, 0.1993, 0.7086], ["O", 0.4935, 0.4934, 0.9606], ["O", 0.5295, 0.5355, 0.7452], ["O", 0.2982, 0.4148, 0.8425], ["O", 0.3703, 0.1953, 0.7293], ["Ca", 0.8143, 0.5865, 0.874], ["O", 0.4901, 0.16, 0.9161], ["O", 0.6481, 0.6385, 0.8548], ["O", 0.0159, 0.8323, 0.6789], ["O", 0.6536, 0.3237, 0.9608], ["O", 0.8252, 0.1577, 0.9608], ["Sc", 0.8236, 0.4888, 0.9387], ["Sc", 0.1775, 0.0098, 0.6538], ["O", 0.7124, 0.2032, 0.6835], ["Sc", 0.5145, 0.7086, 0.7679], ["O", 0.237, 0.2609, 0.7797], ["O", 0.1423, 0.9895, 0.9137], ["O", 0.3143, 0.1862, 0.6321], ["Sc", 0.8589, 0.3401, 0.6535], ["Sc", 0.4905, 0.3263, 0.933], ["Sc", 0.3904, 0.8018, 0.8127], ["O", 0.6971, 0.3254, 0.7364], ["O", 0.1971, 0.7476, 0.8007], ["Sc", 0.3499, 0.3477, 0.7453], ["O", 0.3225, 0.6687, 0.7375], ["Sc", 0.2007, 0.029, 0.7156], ["O", 0.8504, 0.6938, 0.7335], ["Sc", 0.1936, 0.5124, 0.7033], ["Sc", 0.8335, 0.0901, 0.8216], ["O", 0.6759, 0.6735, 0.677], ["Sc", 0.1632, 0.2758, 0.8176], ["Sc", 0.7789, 0.7701, 0.8254], ["O", 0.492, 0.8373, 0.6798], ["O", 0.8254, 0.8299, 0.9137], ["Sc", 0.3494, 0.8484, 0.6542], ["O", 0.7025, 0.3628, 0.632], ["O", 0.9957, 0.1615, 0.915], ["O", 0.9908, 0.9928, 0.9609], ["O", 0.4912, 0.9965, 0.9605], ["O", 0.5474, 0.8898, 0.7865], ["O", 0.0755, 0.381, 0.7872], ["O", 0.3215, 0.992, 0.6827], ["Sc", 0.327, 0.4957, 0.9362], ["O", 0.0366, 0.5275, 0.7302], ["O", 0.4625, 0.7538, 0.8466], ["Sc", 0.998, 0.9657, 0.8707], ["O", 0.1564, 0.8274, 0.9597], ["O", 0.8935, 0.7609, 0.7918], ["O", 0.1171, 0.1287, 0.8507], ["O", 0.1806, 0.6914, 0.6834], ["O", 0.0075, 0.5082, 0.6304], ["O", 0.4976, 0.6667, 0.9177], ["Sc", 0.9901, 0.8241, 0.936], ["Sc", 0.0455, 0.2218, 0.7603], ["O", 0.3211, 0.6577, 0.961], ["O", 0.9967, 0.496, 0.9611], ["Sc", 0.6556, 0.1583, 0.9336], ["O", 0.5144, 0.9977, 0.6328], ["O", 0.7028, 0.8292, 0.7441], ["O", 0.0089, 0.3454, 0.6845], ["O", 0.1806, 0.8406, 0.6309], ["O", 0.8468, 0.6721, 0.6328], ["O", 0.7566, 0.1989, 0.8039], ["Sc", 0.3216, 0.9924, 0.9326], ["Ca", 0.6756, 0.0811, 0.7599], ["O", 0.3236, 0.1588, 0.9598], ["Sc", 0.6591, 0.6589, 0.9368], ["Sc", 0.6845, 0.4979, 0.658], ["Sc", 0.4651, 0.5874, 0.8308], ["O", 0.3252, 0.8251, 0.9173], ["O", 0.9055, 0.5227, 0.8394], ["Sc", 0.8256, 0.9952, 0.936], ["Sc", 0.8933, 0.886, 0.7595], ["Ca", 0.7535, 0.5182, 0.7662], ["O", 0.5288, 0.3551, 0.6824], ["Sc", 0.3594, 0.3333, 0.6647], ["O", 0.0063, 0.982, 0.6312], ["O", 0.1569, 0.4839, 0.9155], ["O", 0.9166, 0.0499, 0.7878], ["O", 0.0359, 0.0437, 0.7342]]}, "definitions": "The barrier for holes is the channel's valence edge less the insulator's, and that for electrons is the insulator's conduction edge less the channel's. By our own rule, the glass's valence edge passes over one filled level for every 20 anions, which in oxides usually puts it 0.2 to 0.7 eV under the highest, and with nitrogen can put it further. Its conduction edge passes over up to as many empty levels that are spread over fewer than ten atoms.", "run_times": ["r²SCAN and HSE06 on the channel's crystal (4 atoms): 11 s on 16 vCPUs (Intel Xeon).", "melt, quench and vibrations of the glass with PET-MAD, 6 runs (108 atoms): 1,963 to 2,852 s each on 4 vCPUs (AMD EPYC).", "r²SCAN relaxation of the glass in the DFT code, 6 runs (108 atoms): 158 to 622 s each on 16 vCPUs (AMD EPYC, Intel Xeon).", "levels of the glass in the DFT code, once with HSE06 and twice with dielectric-dependent PBE0, 6 runs (108 atoms): 505 to 975 s each on 16 vCPUs (AMD EPYC, Intel Xeon).", "melt and quench of the insulator on the channel with PET-MAD, 10 runs (292 atoms): 872 to 2,027 s each on 16 vCPUs (AMD EPYC, Intel Xeon).", "r²SCAN relaxation of the stack in the DFT code, 10 runs (382 atoms): 420 to 1,007 s each on 16 vCPUs (Intel Xeon)."]}